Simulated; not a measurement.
{"formula": "K2NaIrF6", "space_group": "Fm-3m", "property": "Bader charges", "method": {"name": "r²SCAN, with Bader's analysis of the density", "program": "our DFT code", "known_error": "In our tests on over 100 crystals, our DFT code's and VASP's mean charges of an element differed by 0.01 e in the median, and by about 0.3 e at most, in perchlorates, where our DFT code's match a calculation with all the electrons."}, "notes": ["A Bader charge is not an oxidation state: in a salt it's usually smaller, and in an alloy it also counts how the atoms share the space.", "Our own script averages the atoms' charges, and gives any maximum of the density on a bond between two like atoms of a non-metal or metalloid to those atoms.", "The values leave out spin–orbit coupling.", "The remaining notes are on the crystal's structure and ground state.", "In our tests on compounds of Rh, Ir, Pd, Pt or Au with oxygen or a halogen, the gap in r²SCAN was typically 30 to 50% narrower than HSE06's, which may itself be too wide.", "With spin–orbit coupling a gap in r²SCAN is usually too narrow, so it needn't be nearer the real one than the gap without."], "values": {"mean_charges_e": {"K": 0.91, "Na": 0.9, "Ir": 1.7, "F": -0.74}, "mean_basin_volumes_Å3": {"K": 19.4, "Na": 7.2, "Ir": 13.5, "F": 14.6}}, "structure": {"cell": {"a": 8.38}, "sites": [["K", "8c", 0.25, 0.25, 0.25], ["Na", "4a", 0, 0, 0], ["Ir", "4b", 0.5, 0.5, 0.5], ["F", "24e", 0.2605, 0, 0]], "relaxed_in": "r²SCAN", "starting_structure": "a calculated one from the Materials Project"}, "ground_state": {"method": "r²SCAN", "program": "our DFT code", "energy_above_hull_meV_per_atom": 0, "magnetic_order": "none"}, "run_times": {"this_property": ["Our DFT code, r²SCAN single point with Bader charges (10 atoms, 7×7×7 k-mesh): 4 s on 4 vCPUs (AMD EPYC)."]}}